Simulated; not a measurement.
{"formula": "LaNbO4", "space_group": "P2/c", "property": "band gap under pressure", "method": {"name": "r²SCAN, from cells of slightly less and more volume with the shape and atoms relaxed, at 0 K", "program": "dft", "known_error": "In our tests of r²SCAN on nine mostly stiff crystals without moments, the gap's dE/d ln V was on average 1.0 eV from the measured one and its dE/dP 7 meV per GPa, though a soft crystal's error per GPa can be many times that."}, "notes": ["The remaining notes are on the crystal's structure and ground state.", "In a wide-gap oxide of Ti, V, Nb, Ta, Mo or W, the gap in r²SCAN is typically 0 to 15% below the measured edge of absorption, by our tests."], "caution": "Some of these results are doubtful; see the notes after them.", "values": {"gap_slope_with_pressure_meV_per_GPa": 6.0, "gap_slope_with_log_volume_eV": -0.84, "least_direct_gap_slope_with_log_volume_eV": -1.25, "hydrostatic_bulk_modulus_GPa": 140}, "measured": ["Measured on LaNbO4 (C2/c): bulk modulus 111 GPa (high-pressure study to 3.3 GPa).", "Measured on LaNbO4 (C2/c): bulk modulus 111 GPa."], "structure": {"cell": {"a": 5.299, "b": 5.711, "c": 5.496, "beta": 95.76}, "sites": [["La", "2e", 0, 0.2396, 0.25], ["Nb", "2f", 0.5, 0.69, 0.25], ["O", "4g", 0.2627, 0.0981, 0.6105], ["O", "4g", 0.275, 0.4393, 0.9834]], "relaxed_in": "r²SCAN", "starting_structure": "a calculated one from the Alexandria database"}, "ground_state": {"method": "r²SCAN", "program": "dft", "energy_above_hull_meV_per_atom": 7, "band_gap_eV": 3.87, "magnetic_order": "none"}, "notes_on_the_results": {"notes": ["With 2% less and more volume (steps of 0.02 in ln V), and the shape and atoms relaxed, the pressure changes by +2.95 and −2.66 GPa, which is a bulk modulus of 140 GPa. Each 1% of volume changes a by 0.21%, b by 0.53% and c by 0.26%, and the angles too.", "The r²SCAN gap changes by +21 meV when squeezed and by −13 meV when stretched, so dE/d ln V is −0.84 eV and dE/dP is 6.0 meV per GPa. The two sides differ, so that slope is rough.", "The least direct gap changes by +28 meV when squeezed and by −22 meV when stretched, so its dE/d ln V is −1.25 eV and its dE/dP is 8.9 meV per GPa.", "A slope of under 1 eV in the volume is within the method's error, so even its sign is unsure.", "The remaining notes are on the crystal's structure and ground state.", "The crystal lies 7 meV per atom above another structure of this formula, a measured one (COD 1525401) in space group C2/c."]}, "run_times": {"this_property": ["r²SCAN relaxation in a fixed cell, 9 runs (12 atoms, 224 k-points): from 11 s (2 steps) to 30 s (4 steps) on 16 vCPUs, summing to 2.8 min.", "r²SCAN single point with band energies, 3 runs (12 atoms, 60 k-points): from 17 s to 18 s (both of those: bands at 72 k-points) on 4 vCPUs (AMD EPYC), summing to 53 s.", "Together these used 49 vCPU-minutes."]}}